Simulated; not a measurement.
{"step": "HN(CH3)2* → N(CH3)2* + H*", "face": "C49-TiSi₂(021)", "about": "Part of a network of reactions for the thermal atomic layer deposition of TiSi2 on itself. The slab was cut from the crystal at rev-vdW-DF2's lattice (a = 3.537, b = 13.585, c = 3.572 Å), and is 8.6 Å thick, with its lowest 56% of atoms held and Si outermost. In rev-vdW-DF2 it had the lowest surface energy, by only 0.1%, of 34 endings of 9 low-index faces that aren't polar, each in its smallest cell, at chemical potentials midway between those of the film's equilibria with its two neighbouring solids. In rev-vdW-DF2's tests of this slab with Cl, CO and an adatom, a finer k-mesh than the energies' moved an energy of adsorption by up to 0.010 eV (0.7%), a wider cell (where the site was the same) by 0.01 eV (0.8%), and more held layers by 0.04 eV (3.3%), where the percentages are of those energies' mean size. By rev-vdW-DF2's static energies this ending would take up more Si even at the film's Si-poor limit, so a lone fragment here binds to a face that would probably be partly covered. The solid TiSi2 of a cycle's reactions is the usual form, against which this one's static energy is -0.015 eV an atom in rev-vdW-DF2. The film is taken to be this form of the crystal, though it may grow in another, or be amorphous.", "method": "Plane-wave PAW DFT in our DFT code. rev-vdW-DF2 made the structures and vibrations, from starts that learned potentials proposed, and r²SCAN+rVV10, optB88-vdW and RPBE are single points on those structures. optB88-vdW is close kin to rev-vdW-DF2, so their agreement shows little, and RPBE has no dispersion, so it binds large fragments too weakly. A star marks what is adsorbed. Each fragment is alone in its cell on a clean face, where a film that grows is crowded and rough. Energies are electronic, with no zero-point energy unless they say so. The slab is Ti30Si60, with its lowest 50 atoms held, in a cell of 1.36 nm² by 25 Å, with a dipole correction. Its k-mesh is 2×2 shifted for structures and 3×3 for energies, which are extrapolated from a Gaussian smearing of 0.2 eV. Each energy had a search for lower electronic states. rev-vdW-DF2's also tested for a magnet, and the other methods have spin only where it found one. Wavenumbers are with the slab held still, so by the reduced mass the stretch of a bond to one of its atoms is too low, by up to about half where that atom is much the lighter. Reactants and products are each at their lowest found, and apart, from runs that aren't among those timed here. Free molecules and solids were relaxed in rev-vdW-DF2 too, in cells and meshes of their own, and each method has one cutoff for them and the slab. Atoms count as bonded within 1.22 times the sum of their covalent radii plus 0.1 Å, and hollows of different stacking aren't told apart.", "search": "The learned potential PET-MAD began 18 scans and 40 guesses with the bonds half made, and refined the lowest, which it also tried at 24 other places. Another learned potential climbed from 32 copies of the lowest tops. DFT tried 3 of the lowest paths, and a lower one may exist. Moves between sites and conformers are taken to be faster than the step. One calculator jumped between all these structures, which is the likely cause of any warning on its trajectory's energy.", "known_errors": ["Against 15 barriers of small molecules on Ru, Rh, Ir and NiAl, derived from measurements (three are those of functionals that match molecular beams, one of them RPBE), the mean absolute error was 0.41 eV (46% of the mean size) in rev-vdW-DF2, 0.50 (55%) in r²SCAN+rVV10, 0.35 (39%) in optB88-vdW and 0.16 (18%) in RPBE. On average rev-vdW-DF2 put the 7 from the gas 0.56 eV (77%) too low, the 5 splittings on the surface 0.29 eV (31%) too low and the 3 recombinations 0.28 eV (22%) too high. In rev-vdW-DF2, 29 differences between them of over 0.2 eV (0.87 on average) were 58% off, and 86% had the right sign. So rev-vdW-DF2 missed our pass mark (0.2 eV and 25%, with differences under 50% off and 85% right in sign). RPBE met it. Trends between faces are barely tested. No measured case had a halogen, a precursor or a large ligand, or was on Mo or a silicide.", "A random 162 steps were searched again on PET-MAD alone, about three times as hard and from another seed. In rev-vdW-DF2 its top was over 0.1 eV lower (about 14% of a typical barrier) in 24, and that much higher in 11. Only 10 of the lower ones were converged saddles that lead to the products, and those were at most 0.5 eV lower.", "As a test of the program alone, VASP made r²SCAN+rVV10 single points on the same structures for 1099 steps of smaller fragments without spin. Its barriers differed from our DFT code's by a mean 0.004 eV (0.6% of their mean size), and by at most 0.03."], "outcome": "The top is a saddle that was converged on DFT's forces, with a negative curvature along its mode. DFT relaxations from its two sides gave the structures before and after it. Those could stop at 0.05 eV/Å, so either may be a shelf and no true minimum.", "top_above_the_reactants_eV": {"rev-vdW-DF2": 0.95, "r²SCAN+rVV10": 0.97, "optB88-vdW": 0.98, "RPBE": 1.23, "range": "0.28 eV, 27% of their mean size (0.03 eV without RPBE)"}, "top_above_the_free_molecule_eV": {"rev-vdW-DF2": -0.18, "r²SCAN+rVV10": -0.27, "optB88-vdW": -0.17, "RPBE": 0.77, "range": "1.04 eV, 299% of their mean size (0.10 eV without RPBE)", "signs": "differ, but only by RPBE's"}, "reaction_energy_eV": {"rev-vdW-DF2": -0.52, "r²SCAN+rVV10": -0.57, "optB88-vdW": -0.51, "RPBE": -0.11, "range": "0.46 eV, 108% of their mean size (0.06 eV without RPBE)", "signs": "agree"}, "rates": {"about": "By transition-state theory, at kT/h over the highest in free energy of the top and the two sides, with no tunnelling, diffusion or count of equivalent paths. Where two fragments meet, a constant is per site, and is to be multiplied by both coverages. The adsorbate's atoms vibrate harmonically on a rigid slab, with imaginary modes and those under 50 cm⁻¹ raised to that, which understates the entropy of what is loosely bound.", "°C": [200, 300, 400], "forward": {"rev-vdW-DF2_zero_point_change_to_the_top_eV": -0.24, "rev-vdW-DF2_prefactor_over_the_top_at_300_°C_per_s": "2.4e+12", "log10_rate_constant_per_s": {"rev-vdW-DF2": [4.8, 6.2, 7.1], "r²SCAN+rVV10": [4.6, 6.0, 7.0], "optB88-vdW": [4.4, 5.9, 6.9], "RPBE": [1.7, 3.6, 5.0], "range": [3.1, 2.6, 2.1], "range_without_RPBE": [0.4, 0.3, 0.2]}}, "backward": {"rev-vdW-DF2_zero_point_change_to_the_top_eV": -0.08, "rev-vdW-DF2_prefactor_over_the_top_at_300_°C_per_s": "3.3e+13", "log10_rate_constant_per_s": {"rev-vdW-DF2": [-1.3, 1.4, 3.2], "r²SCAN+rVV10": [-2.1, 0.7, 2.7], "optB88-vdW": [-1.5, 1.2, 3.0], "RPBE": [0.0, 2.4, 4.1], "range": [2.1, 1.7, 1.4], "range_without_RPBE": [0.8, 0.7, 0.5]}}, "from_the_gas": {"about": "Of an ideal gas that is trapped at every collision, and then either leaves or takes this step, on 15 sites a nm².", "collisions_per_site_and_s_at_10_Pa": [12000.0, 11000.0, 10000.0], "log10_chance_per_collision": {"rev-vdW-DF2": [-1.2, -1.6, -1.9], "r²SCAN+rVV10": [-0.4, -0.9, -1.2], "optB88-vdW": [-1.3, -1.7, -2.0], "RPBE": [-11.3, -10.0, -9.0], "range": [10.9, 9.1, 7.8], "range_without_RPBE": [0.9, 0.8, 0.8]}}}, "in_rev-vdW-DF2": {"apart": {"HN(CH3)2*": "N to 1 Si", "N(CH3)2*": "N to 1 Si and 1 Ti", "H*": "H to 1 Si"}, "along_the_path": {"before": {"eV_against_the_top_on_the_structures_mesh": -0.81, "parting_N5–H6_Å": 1.04, "bonded": "N to 1 Si"}, "top": {"eV_against_the_top_on_the_structures_mesh": 0.0, "parting_N5–H6_Å": 1.56, "bonded": "N to 1 Si; H to 1 Si"}, "after": {"eV_against_the_top_on_the_structures_mesh": -0.92, "parting_N5–H6_Å": 3.6, "bonded": "N to 1 Si; H to 1 Si"}}, "at_the_top": {"bonds_to_the_slab_Å": {"N5–Si(s)": [1.85], "H6–Si(s)": [1.74]}, "own_bonds_Å": {"C1–N5": 1.47, "N5–C7": 1.47}, "bader_charge_e": -0.65, "bader_charges_e": {"C1": 0.32, "N5": -1.27, "C7": 0.3}, "work_function_eV": {"clean": 4.95, "with_it": 4.28}, "largest_move_of_a_slab_atom_Å": 0.23, "wavenumbers_cm-1": "1087i 96 104 126 177 211 260 277 381 504 822 892 1013 1063 1075 1124 1149 1197 1364 1387 1416 1425 1434 1444 2867 2911 2936 2970 2978 3007", "structure_Å": "C1 0.00 0.00 1.98; H2 0.68 -0.78 2.36; H3 -0.32 0.65 2.82; H4 0.57 0.65 1.29; N5 -1.17 -0.58 1.32; H6 -2.21 0.50 0.87; C7 -1.97 -1.36 2.28; H8 -2.15 -0.74 3.18; H9 -1.45 -2.28 2.59; H10 -2.94 -1.62 1.84; Si(s) -0.91 -1.29 -0.37; Si(s) -3.40 0.98 -0.29"}}, "notes": ["No barrier was sought between the gas and its adsorbed state."], "run_times": ["a search for a fragment's poses with the learned potential PET-MAD (100 atoms): 372 s on 16 vCPUs (Intel Xeon).", "a search for a step's saddles with the learned potential PET-MAD (100 atoms): 603 s on 16 vCPUs (AMD EPYC).", "rev-vdW-DF2 search for a saddle and its ends in our DFT code, with the learned potential PET-MAD choosing the steps (100 atoms): 675 s on 16 vCPUs (Intel Xeon).", "rev-vdW-DF2 relaxation of a slab in our DFT code (90 atoms): 52 s on 16 vCPUs (Intel Xeon).", "rev-vdW-DF2 single point on a slab in our DFT code, with a search for lower electronic states, 3 runs (90 to 100 atoms): 31 to 283 s each on 16 vCPUs (AMD EPYC, Intel Xeon).", "r²SCAN+rVV10 single point on a slab in our DFT code, with a search for lower electronic states, 2 runs (90 to 100 atoms): 119 to 156 s each on 16 vCPUs (AMD EPYC).", "optB88-vdW single point on a slab in our DFT code, with a search for lower electronic states, 2 runs (90 to 100 atoms): 33 to 56 s each on 16 vCPUs (AMD EPYC).", "RPBE single point on a slab in our DFT code, with a search for lower electronic states, 2 runs (90 to 100 atoms): 44 to 58 s each on 16 vCPUs (AMD EPYC, Intel Xeon).", "searches for saddles and their ends with a learned potential, and not DFT (100 atoms): 13 s on one shared H100.", "rev-vdW-DF2 force constants of an adsorbate by finite differences in our DFT code, 2 runs (100 atoms): 473 to 488 s each on 16 vCPUs (AMD EPYC)."]}